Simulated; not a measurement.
{"formula": "Ca2YbRuO6", "space_group": "P2_1/c", "property": "lattice thermal conductivity", "of": {"temperature_K": 600}, "method": {"name": "the phonons' Boltzmann equation with three-phonon, four-phonon and isotope scattering but none by spins, and wave-like tunnelling between branches, on forces from r²SCAN", "program": "The DFT code, phono3py 4.13 and FourPhonon 1.3, with our own scripts for the force constants", "known_error": "In our test of r²SCAN near 300 K on 7 crystals with such strongly damped phonons, it was typically a factor of 1.4 from the measured value, and mostly too low. None of those was a metal or a magnet, or held hydrogen."}, "notes": ["The crystal is taken as perfectly ordered, and any mixing of its elements on one kind of site, as in a solid solution, would usually lower the conductivity, and greatly if their masses differ widely.", "The conductivity is a mean over directions, for the perfect lattice as it is at 0 K, whether or not that survives to this temperature.", "The force constants were fitted to the forces in 70 randomly displaced supercells, with Born charges found by perturbation theory with PBEsol+U, on the crystal as relaxed in that, with a U of 3.5 eV on Ru and 5.4 eV on Yb.", "The forces are those of the antiferromagnetic state that was calculated, at 0 K. Heat that the spins carry is left out, and so is their scattering of phonons. That scattering would lower the lattice's part, above all where the spins are disordered. In our test at 300 K, MnF₂, MnO and MnTe, and NiO and Fe₂O₃ with a U, came out at 0.7 to 1.4 times their measured conductivities, but Cr₂O₃ at 3.4 times.", "The strongest bonds set the cubic forces' share, which says little of a loosely held atom.", "The carriers' medians are weighted by the heat that each mode carries, and that of the free path needn't be the product of the other two. These medians follow whichever modes still carry the heat, so more scattering can raise them.", "Branches are counted from the lowest at each wavevector.", "The phonons' mesh has 315 wavevectors, and a listed mode's share of the heat is that of all its equivalent wavevectors together. The modes nearest Γ also stand for the longer waves that the mesh misses, so their shares, and those of the lowest frequencies, depend on the mesh. The four-phonon rates are sampled at random, so the lifetime and share of a mode that is scattered mostly that way can be far off.", "Tunnelling between branches is in the conductivity, and is left out of the shares of the heat and of the medians.", "The heat capacity and the diffusivity too are the vibrations' alone.", "Wavevectors q are in the reciprocal axes of the conventional cell.", "The values leave out spin–orbit coupling.", "The remaining notes are on the crystal's structure and ground state.", "r²SCAN binds trivalent Yb too weakly, by about 0.6 eV for each Yb atom beyond its usual error, and divalent YbCl₂ by 0.4, in our tests against measurement. It also puts Yb's filled 4f levels too high, which narrows the gap of a compound of divalent Yb or closes it.", "Beside the open 4f shell of trivalent Ce, Eu or Yb, the gap in r²SCAN usually opens at the 4f levels, and was 4 to 8 times too narrow in our tests on five oxides.", "With spin–orbit coupling a gap in r²SCAN is usually too narrow, so it needn't be nearer the real one than the gap without.", "The magnetic orders were compared without spin–orbit coupling, which is strong on Ru, and can change which is lowest.", "r²SCAN can choose the wrong magnetic order, or give one to a crystal that really has none."], "caution": "Some of these results are doubtful; see the notes after them.", "values": {"conductivity_W_per_m_K": 2.1, "conductivity_by_axis_W_per_m_K": {"a": 2.1, "b": 2.0, "c": 2.1}, "principal_conductivities_W_per_m_K": [2.0, 2.0, 2.2], "isotopically_pure_conductivity_W_per_m_K": 2.1, "conductivity_in_100_nm_grains_W_per_m_K": 1.8, "frequency_below_which_heat_is_carried_in_100_nm_grains_cm-1": {"50%": 68, "90%": 212}, "percent_of_heat_by_the_lowest_three_branches_in_100_nm_grains": 69, "lattice_thermal_diffusivity_mm2_per_s": 0.68, "isochoric_heat_capacity_MJ_per_m3_K": 3.12, "heat_carriers": {"median_free_path_nm": 17, "median_speed_km_per_s": 3.2, "median_lifetime_ps": 3.7, "percent_of_heat_capacity_that_carries_half_the_heat": 0.38}, "frequency_below_which_heat_is_carried_cm-1": {"50%": 58, "90%": 187}, "percent_of_heat_by_frequency_cm-1": {"0 to 50": 37, "50 to 100": 41, "100 to 150": 9, "150 to 200": 4, "200 to 250": 3, "250 to 300": 1, "over 300": 5}, "percent_of_heat_by_branch": {"1": 25, "2": 24, "3": 25, "4": 3, "5": 3, "6": 2, "7 to 60": 16}, "modes_that_carry_the_most_heat": [{"branch": 3, "at": "q = (0, 1/7, 0)", "equivalent_wavevectors": 2, "frequency_cm-1": 54, "speed_km_per_s": 6.3, "lifetime_ps": 6.7, "percent_of_heat": 3.7}, {"branch": 3, "at": "q = (0, 0, 1/5)", "equivalent_wavevectors": 2, "frequency_cm-1": 56, "speed_km_per_s": 6.4, "lifetime_ps": 6.9, "percent_of_heat": 3.5}, {"branch": 3, "at": "q = (1/9, 0, −1/5)", "equivalent_wavevectors": 2, "frequency_cm-1": 48, "speed_km_per_s": 5.9, "lifetime_ps": 8.4, "percent_of_heat": 3.4}, {"branch": 3, "at": "q = (1/9, 0, 0)", "equivalent_wavevectors": 2, "frequency_cm-1": 48, "speed_km_per_s": 5.7, "lifetime_ps": 8.2, "percent_of_heat": 3.3}, {"branch": 3, "at": "q = (1/9, 1/7, −1/5)", "equivalent_wavevectors": 4, "frequency_cm-1": 73, "speed_km_per_s": 5.8, "lifetime_ps": 3.7, "percent_of_heat": 2.8}, {"branch": 1, "at": "q = (1/9, 0, 0)", "equivalent_wavevectors": 2, "frequency_cm-1": 30, "speed_km_per_s": 3.6, "lifetime_ps": 16, "percent_of_heat": 2.6}, {"branch": 3, "at": "q = (0, 1/7, 1/5)", "equivalent_wavevectors": 4, "frequency_cm-1": 75, "speed_km_per_s": 5.7, "lifetime_ps": 3.6, "percent_of_heat": 2.5}, {"branch": 1, "at": "q = (0, 1/7, 0)", "equivalent_wavevectors": 2, "frequency_cm-1": 29, "speed_km_per_s": 3.4, "lifetime_ps": 15, "percent_of_heat": 2.4}], "heat_capacity_weighted_anharmonic_linewidth_percent_of_frequency": 5.3, "cubic_forces_at_classical_thermal_displacements_percent_of_harmonic": 22, "four_phonon_percent_of_heat_carrying_phonons_scattering": 16, "tunnelling_percent_of_conductivity": 28}, "structure": {"cell": {"a": 5.507, "b": 5.728, "c": 9.623, "beta": 124.75}, "sites": [["Ca", "4e", 0.264, 0.0568, 0.7486], ["Yb", "2a", 0, 0, 0], ["Ru", "2d", 0.5, 0, 0.5], ["O", "4e", 0.1602, 0.0397, 0.2658], ["O", "4e", 0.2653, 0.6872, 0.052], ["O", "4e", 0.3762, 0.2165, 0.0582]], "relaxed_in": "r²SCAN", "starting_structure": "a calculated one from the Open Quantum Materials Database"}, "ground_state": {"method": "r²SCAN", "program": "dft", "energy_above_hull_meV_per_atom": 0, "magnetic_order": "antiferromagnetic"}, "notes_on_the_results": {"notes": ["The direction of the lowest principal value lies 22° from a.", "The conductivity would be 15% higher without four-phonon scattering, and unchanged in the relaxation-time approximation.", "Our own correction for the longest sound waves, which phono3py's mesh samples poorly, gives 14% of the conductivity.", "The grains' walls are taken to scatter every phonon. The conductivity in grains includes 0.59 W/(m K) of tunnelling, which was calculated again with the walls' scattering added to the modes' widths.", "Tunnelling isn't calculated again for the mean values without four-phonon scattering and with one isotope of each element, but is held at 0.59 W/(m K).", "By the fitted force constants, the lowest optical mode at Γ is 89 cm⁻¹, moving the atoms mostly along a, with 60% of its kinetic energy on Yb, 15% on O, 14% on Ru and 10% on Ca; and the lowest mode of the waves that double the cell, at q = (0, 0, 1/2), is 62 cm⁻¹, moving the atoms mostly along a, with 48% of its kinetic energy on Yb, 19% on O, 17% on Ru and 16% on Ca. A mode can be low because its atoms are heavy, so these shares needn't show which atom is held most loosely.", "At 600 K its phonons are strongly damped. Heat then also shifts their frequencies, which is left out, and can change the value by a third or more.", "The fitted force constants give no imaginary phonon.", "Its stability wasn't tested further by a spectrum from frozen waves."]}, "run_times": {"this_property": ["Drawing of randomly displaced supercells: 2 s on 4 vCPUs (AMD EPYC).", "r²SCAN single point, 74 runs (spin-polarised): from 30 s (60 atoms, 6 k-points) to 2.6 min (100 atoms, 2×2×2 k-mesh) on 16 vCPUs, summing to 91 min.", "PBEsol+U single point, 4 runs (20 atoms, spin-polarised): from 19 s (24 k-points, light settings) to 2.7 min (36 k-points) on 4 vCPUs (AMD EPYC), summing to 3.9 min.", "PBEsol+U single point (20 atoms, 150 k-points, spin-polarised): 53 s on 16 vCPUs (AMD EPYC).", "PBEsol+U search for the lowest filling of the orbitals, 2 runs (20 atoms, 12 k-points, spin-polarised, light settings): 15 s to 3.7 min each on 4 vCPUs (AMD EPYC).", "PBEsol+U relaxation (20 atoms, 36 k-points, spin-polarised, 7 steps): 72 s on 16 vCPUs (AMD EPYC).", "PBEsol+U single point with band energies, 2 runs (20 atoms, 150 k-points, spin-polarised): 47 s (bands at 68 k-points) and 53 s (bands at 147 k-points) on 16 vCPUs (AMD EPYC).", "PBEsol+U DFPT permittivity and Born charges with their ground state (20 atoms, 96 k-points, 384-point k-mesh for the field's response in a reduced basis, spin-polarised): 6.4 min on 32 vCPUs (AMD EPYC).", "phono3py and FourPhonon, phonon Boltzmann transport with three-phonon scattering and randomly sampled four-phonon processes, after a fit of force constants to given forces (20 atoms, 315 three-phonon q-points): 4.8 min on 16 vCPUs (AMD EPYC).", "Together these used 31 vCPU-hours."]}}